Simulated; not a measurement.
{"formula": "TiNb3V8", "space_group": "P3m1", "property": "relaxed structure and formation energy", "method": {"name": "r²SCAN", "program": "dft", "known_error": "On alloys and other crystals with few anions or none in our tests, it missed measured formation enthalpies by 0.05 eV per atom and volumes by 1.5% on average. Its competing phases and elements may have used any of our builds. Put on one zero, their energies agreed within 0.13 meV per atom in nine of ten, but about one magnetic run in fifty ended in another state."}, "notes": ["A learned potential took the relaxation's first steps, and DFT finished it. No distortion of lower symmetry was looked for, except any that an order of spins or orbitals brings, so the crystal may be unstable against one.", "The hull is built from a list of measured and predicted phases of these elements, in the same method. Most of those were relaxed by a learned potential and then loosely by DFT, which in a few left the potential's cell as it was.", "In our tests the cohesive energies of 22 transition metals missed by 0.4 eV per atom on average, and a compound carries its elements' errors in proportion.", "The states at the Fermi level are averaged over about 0.1 eV.", "A label such as Nb1 counts that element's sites, in the structure's order.", "The formation energy is relative to ω-Ti (lower in r²SCAN than its usual form), bcc Nb and bcc V.", "Our list of phases has no other structure of this formula, so none was compared."], "values": {"formation_energy_eV_per_atom": -0.031, "energy_above_hull_meV_per_atom": 21, "cohesive_energy_eV_per_atom": 5.14, "band_gap_eV": 0.0, "states_at_fermi_level_per_eV_per_atom": 1.22, "unenhanced_sommerfeld_coefficient_mJ_per_K2_per_mol_of_atoms": 2.87, "density_g_per_cm3": 6.79, "volume_Å3_per_atom": 14.95, "magnetic_order": "none", "dimensions_of_bonding": 3, "is_polar": true, "nearest_neighbours_Å": {"V–V": 2.49, "Nb–V": 2.88, "Ti–V": 2.9}, "neighbours": {"Ti": "12 V (3 at 2.90, 6 at 2.95 and 3 at 2.97 Å) and 4 Nb (1 at 3.02 and 3 at 3.09 Å)", "Nb1": "12 V (3 at 2.91, 6 at 2.95 and 3 at 2.97 Å), 1 Ti at 3.02 Å and 3 Nb at 3.10 Å", "Nb2": "12 V (3 at 2.90, 6 at 2.96 and 3 at 2.97 Å) and 4 Nb (1 at 3.04 and 3 at 3.10 Å)", "Nb3": "12 V (3 at 2.88, 6 at 2.95 and 3 at 2.97 Å), 1 Nb at 3.04 Å and 3 Ti at 3.09 Å", "V1": "6 V (3 at 2.51 and 3 at 2.52 Å) and 6 Nb at 2.97 Å [icosahedron]", "V2": "6 V at 2.50 Å, 3 Nb at 2.97 Å and 3 Ti at 2.97 Å [icosahedron]", "V3": "6 V at 2.49 to 2.58 Å, 4 Nb (1 at 2.88, 1 at 2.90 and 2 at 2.95 Å) and 2 Ti at 2.95 Å [icosahedron]", "V4": "6 V at 2.49 to 2.58 Å, 1 Ti at 2.90 Å and 5 Nb (1 at 2.91, 2 at 2.95 and 2 at 2.96 Å) [icosahedron]"}, "lowest_mixture_of_other_formulas": [{"formula": "NbV2", "space_group": "P6_3/mmc", "share_of_atoms": 0.75, "formation_energy_eV_per_atom": -0.063, "structure_is_by_analogy": true}, {"formula": "TiV2", "space_group": "I4/mmm", "share_of_atoms": 0.25, "formation_energy_eV_per_atom": -0.016, "structure_is_from": "Alexandria"}], "energy_above_that_mixture_meV_per_atom": 21}, "structure": {"cell": {"a": 5.069, "c": 8.062}, "sites": [["Ti", "1a", 0, 0, 0], ["Nb", "1a", 0, 0, 0.374], ["Nb", "1b", "1/3", "2/3", 0.499], ["Nb", "1b", "1/3", "2/3", 0.8763], ["V", "1c", "2/3", "1/3", 0.4366], ["V", "1c", "2/3", "1/3", 0.9376], ["V", "3d", 0.4969, 0.5031, 0.1861], ["V", "3d", 0.8365, 0.1635, 0.6881]], "relaxed_in": "r²SCAN", "before_relaxation": {"source": "a calculated one from the Open Quantum Materials Database", "space_group": "P3m1", "cell": {"a": 5.059, "c": 8.091}, "sites": [["Ti", "1a", 0, 0, 0], ["Nb", "1a", 0, 0, 0.3735], ["Nb", "1b", "1/3", "2/3", 0.4993], ["Nb", "1b", "1/3", "2/3", 0.876], ["V", "1c", "2/3", "1/3", 0.4368], ["V", "1c", "2/3", "1/3", 0.9377], ["V", "3d", 0.4967, 0.5033, 0.1861], ["V", "3d", 0.8365, 0.1635, 0.6882]]}}, "notes_on_the_results": {"notes": ["The relaxed crystal is itself among the listed phases, one from OQMD.", "No lower state came from starting with parallel or opposed spins."]}, "run_times": {"relaxation_and_ground_state": ["The learned potential PET-OMat, first guess at the structure, which DFT may not use (12 atoms): 9 s on 4 vCPUs (AMD EPYC).", "r²SCAN single point, 11 runs (12 atoms): from 12 s (240 k-points, light settings) to 28 s (240 k-points, spin-polarised, light settings) on 4 vCPUs (AMD EPYC), summing to 4.2 min.", "r²SCAN single point, 2 runs (12 atoms, 240 k-points, spin-polarised, light settings): 19 to 29 s each on 16 vCPUs (AMD EPYC).", "r²SCAN relaxation (12 atoms, 288 k-points, 5 steps): 13 s on 16 vCPUs (AMD EPYC).", "r²SCAN single point with band energies (12 atoms, 288 k-points, bands at 173 k-points): 17 s on 16 vCPUs (AMD EPYC).", "Together these used 38 vCPU-minutes."]}}